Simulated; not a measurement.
{"formula": "Rb4(O2)3", "space_group": "P1", "property": "electric field gradients and quadrupole couplings", "method": {"name": "r²SCAN", "program": "dft", "known_error": "In our tests on 74 crystals, none a known magnet or with a U, 83 quadrupole couplings lay typically 10% from the measured ones, but small ones can be far off, and in four salts with nearly degenerate d orbitals Fe's Mössbauer splittings were mostly 1.6 to 3 times too large."}, "notes": ["The gradients are for atoms at rest. Vzz is the tensor's principal value of largest size. A coupling is the size of eQVzz/h, for the isotope's tabulated quadrupole moment Q (Stone, IAEA, INDC(NDS)-0833, 2021). A site's number counts its element's sites in the structure's order.", "The gradients are those of the magnetic state, whose order, uneven filling of the orbitals or slight distortion can give a site a gradient or an asymmetry that the structure's symmetry forbids. Where it makes a site's atoms differ, the largest is given. An NQR line leaves out the hyperfine field of that order, which would split it.", "The remaining notes are on the crystal's structure and ground state.", "r²SCAN can give a metal moments that are too large, or that the real one lacks, and can choose the wrong order."], "caution": "Some of these results are doubtful; see the notes after them.", "values": {"sites": {"Rb1": {"Vzz_1e21_V_per_m2": -4.4, "asymmetry": 0.3, "Vzz_axis": "at 50° to its shortest bond (to O)", "isotope": "87Rb", "quadrupole_coupling_size_MHz": 14.2, "highest_NQR_line_MHz": 7.21}, "Rb2": {"Vzz_1e21_V_per_m2": -4.78, "asymmetry": 0.37, "Vzz_axis": "at 45° to its shortest bond (to O)", "isotope": "87Rb", "quadrupole_coupling_size_MHz": 15.4, "highest_NQR_line_MHz": 7.89}, "Rb3": {"Vzz_1e21_V_per_m2": -4.62, "asymmetry": 0.37, "Vzz_axis": "at 44° to its shortest bond (to O)", "isotope": "87Rb", "quadrupole_coupling_size_MHz": 14.9, "highest_NQR_line_MHz": 7.62}, "Rb4": {"Vzz_1e21_V_per_m2": -4.26, "asymmetry": 0.66, "Vzz_axis": "at 42° to its shortest bond (to O)", "isotope": "87Rb", "quadrupole_coupling_size_MHz": 13.7, "highest_NQR_line_MHz": 7.35}, "Rb5": {"Vzz_1e21_V_per_m2": -4.7, "asymmetry": 0.3, "Vzz_axis": "at 44° to its shortest bond (to O)", "isotope": "87Rb", "quadrupole_coupling_size_MHz": 15.2, "highest_NQR_line_MHz": 7.7}, "Rb6": {"Vzz_1e21_V_per_m2": -4.38, "asymmetry": 0.61, "Vzz_axis": "along c", "isotope": "87Rb", "quadrupole_coupling_size_MHz": 14.1, "highest_NQR_line_MHz": 7.5}, "Rb7": {"Vzz_1e21_V_per_m2": -4.79, "asymmetry": 0.29, "Vzz_axis": "at 37° to its shortest bond (to O)", "isotope": "87Rb", "quadrupole_coupling_size_MHz": 15.5, "highest_NQR_line_MHz": 7.84}, "Rb8": {"Vzz_1e21_V_per_m2": -4.62, "asymmetry": 0.6, "Vzz_axis": "at 39° to its shortest bond (to O)", "isotope": "87Rb", "quadrupole_coupling_size_MHz": 14.9, "highest_NQR_line_MHz": 7.89}, "O1": {"Vzz_1e21_V_per_m2": 25.8, "asymmetry": 0.66, "isotope": "17O", "quadrupole_coupling_size_MHz": 15.9, "highest_NQR_line_MHz": 4.46}, "O2": {"Vzz_1e21_V_per_m2": 25.1, "asymmetry": 0.65, "isotope": "17O", "quadrupole_coupling_size_MHz": 15.6, "highest_NQR_line_MHz": 4.36}, "O3": {"Vzz_1e21_V_per_m2": 25.5, "asymmetry": 0.65, "isotope": "17O", "quadrupole_coupling_size_MHz": 15.8, "highest_NQR_line_MHz": 4.42}, "O4": {"Vzz_1e21_V_per_m2": 25.4, "asymmetry": 0.7, "isotope": "17O", "quadrupole_coupling_size_MHz": 15.7, "highest_NQR_line_MHz": 4.37}, "O5": {"Vzz_1e21_V_per_m2": 25.8, "asymmetry": 0.68, "isotope": "17O", "quadrupole_coupling_size_MHz": 15.9, "highest_NQR_line_MHz": 4.45}, "O6": {"Vzz_1e21_V_per_m2": 25.3, "asymmetry": 0.64, "isotope": "17O", "quadrupole_coupling_size_MHz": 15.6, "highest_NQR_line_MHz": 4.4}, "O7": {"Vzz_1e21_V_per_m2": 25.4, "asymmetry": 0.72, "isotope": "17O", "quadrupole_coupling_size_MHz": 15.7, "highest_NQR_line_MHz": 4.36}, "O8": {"Vzz_1e21_V_per_m2": 25.2, "asymmetry": 0.73, "isotope": "17O", "quadrupole_coupling_size_MHz": 15.6, "highest_NQR_line_MHz": 4.31}, "O9": {"Vzz_1e21_V_per_m2": 25.5, "asymmetry": 0.7, "isotope": "17O", "quadrupole_coupling_size_MHz": 15.8, "highest_NQR_line_MHz": 4.39}, "O10": {"Vzz_1e21_V_per_m2": 25.2, "asymmetry": 0.67, "isotope": "17O", "quadrupole_coupling_size_MHz": 15.6, "highest_NQR_line_MHz": 4.36}, "O11": {"Vzz_1e21_V_per_m2": 25.1, "asymmetry": 0.82, "isotope": "17O", "quadrupole_coupling_size_MHz": 15.5, "highest_NQR_line_MHz": 4.23}, "O12": {"Vzz_1e21_V_per_m2": 24.6, "asymmetry": 0.8, "isotope": "17O", "quadrupole_coupling_size_MHz": 15.2, "highest_NQR_line_MHz": 4.16}}}, "structure": {"cell": {"a": 7.86, "b": 7.918, "c": 7.929, "alpha": 108.76, "beta": 107.68, "gamma": 109.5}, "sites": [["Rb", "1a", 0, 0, 0], ["Rb", "1a", 0.0148, 0.5128, 0.009], ["Rb", "1a", 0.1264, 0.4082, 0.5231], ["Rb", "1a", 0.4009, 0.2871, 0.8976], ["Rb", "1a", 0.5059, 0.8895, 0.6077], ["Rb", "1a", 0.5258, 0.9097, 0.1191], ["Rb", "1a", 0.6036, 0.3811, 0.4903], ["Rb", "1a", 0.9006, 0.7829, 0.3974], ["O", "1a", 0.0117, 0.6827, 0.7215], ["O", "1a", 0.1992, 0.8291, 0.7649], ["O", "1a", 0.2536, 0.9517, 0.3081], ["O", "1a", 0.2696, 0.0887, 0.481], ["O", "1a", 0.2954, 0.424, 0.2389], ["O", "1a", 0.4493, 0.5872, 0.2526], ["O", "1a", 0.5613, 0.6378, 0.8079], ["O", "1a", 0.7005, 0.6615, 0.9816], ["O", "1a", 0.7255, 0.1863, 0.003], ["O", "1a", 0.7743, 0.3269, 0.1916], ["O", "1a", 0.8079, 0.1296, 0.5393], ["O", "1a", 0.957, 0.1488, 0.7009]], "relaxed_in": "r²SCAN", "starting_structure": "a measured one from the Crystallography Open Database"}, "ground_state": {"method": "r²SCAN", "program": "dft", "energy_above_hull_meV_per_atom": 0, "magnetic_order": "ferromagnetic", "kind_of_order_is_decided_in_this_method": false}, "notes_on_the_results": {"notes": ["At O1, O2, O3, O4, O5, O6, O7, O8, O9, O10, O11 and O12, a coarser mesh of k-points may change the gradient by up to a quarter, or by 0.04 × 10²¹ V/m² where it is small.", "Where the asymmetry is near 1, Vzz's sign and axis say little.", "The remaining notes are on the crystal's structure and ground state.", "The crystal's relaxation began in space group I-43d with 20 atoms in the primitive cell, and didn't keep that symmetry.", "The magnetic order is undecided, since the lowest states are too close to rank with confidence.", "The crystal's O₂ or O₃ groups have unpaired electrons, which r²SCAN spreads into a band. The superoxides of K, Rb and Cs are really insulators (Kováčik et al., 2012, arXiv:1206.1423), and this crystal may well be one too."]}, "run_times": {"this_property": ["r²SCAN single point with electric field gradients, 2 runs (40 atoms, spin-polarised): 9.6 min (80 k-points) and 15 min (140 k-points) on 16 vCPUs (AMD EPYC)."]}}